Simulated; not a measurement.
{"formula": "Na3Ce2AcS6", "space_group": "C2/m", "property": "orbital make-up of the electronic states", "method": {"name": "r²SCAN+rVV10, with Löwdin's projections of the states", "program": "our DFT code", "known_error": "In our tests on 61 crystals, our DFT code and VASP agreed within 0.05 eV on a centre and 1 point on a share nine times in ten, but another choice of orbitals often changes a share by 10 to 60% of itself, and typically moves a centre by 0.1 eV, or by 0.3 for an early metal's d and 0.7 for a metal's p."}, "notes": ["Our DFT code projects the states on free atoms' orbitals, made orthogonal by Löwdin's method, and our own script averages over energy, so counts and shares are approximate.", "A shell's centre is the mean energy of the middle 80% of its filled states, over all its element's atoms, and its marks are the means around their 10% and 90% points. Its count includes its share of the bonds, so a formally empty shell has one too.", "The shares of the highest filled and the lowest empty state are means over any states that are degenerate with them. Those within 0.3 eV can differ, since a flatter band nearby can outweigh that state.", "The rest of the states lies in shells that aren't named, such as most elements' outer s, or in no orbital, as between the atoms. Most metals' empty p shells aren't projected on, so their neighbours' counts and shares take in part of that weight.", "The d shells of Ce and Ac are wide enough to take in part of the neighbours' states, so their weight in the filled states can be too high.", "The f shell of Ac is empty in the free atom, so its count is mixed in from other states, and its weight in the filled states depends much on the projection.", "These states are calculated without spin–orbit coupling, which would split Ce 4f.", "The remaining notes are on the crystal's structure and ground state.", "r²SCAN leaves the 4f electron of trivalent Ce at the Fermi level, which can make an insulator a metal. A partly filled 4f shell has several states in r²SCAN, and a calculation can end in one that is up to 0.1 eV per atom above the lowest.", "r²SCAN+rVV10 can choose the wrong magnetic order, or give one to a crystal that really has none."], "caution": "The crystal's structure or ground state is in some doubt; see the notes after the results.", "values": {"filled_shells": {"Ce 5d": {"electrons_per_atom": 1.7, "centre_eV": null, "lower_mark_eV": null, "upper_mark_eV": -2.7}, "Ce 4f": {"electrons_per_atom": 1.2, "centre_eV": -0.28, "lower_mark_eV": -2.5, "upper_mark_eV": 0.0}, "Ac 6d": {"electrons_per_atom": 1.8, "centre_eV": null, "lower_mark_eV": null, "upper_mark_eV": -2.7}, "Ac 5f": {"electrons_per_atom": 0.4, "centre_eV": -2.84, "lower_mark_eV": -3.9, "upper_mark_eV": -2.2}, "S 3p": {"electrons_per_atom": 4.8, "centre_eV": -3.06, "lower_mark_eV": -4.1, "upper_mark_eV": -2.3}}, "shares_within_0.3_eV_of_the_valence_band_top_percent": {"Ce 4f": 99}, "shares_within_0.3_eV_of_the_conduction_band_bottom_percent": {"Ce 4f": 84, "Ce 5d": 6, "Ac 6d": 4, "S 3p": 3, "the rest": 2}, "shares_of_the_highest_filled_state_percent": {"Ce 4f": 100}, "shares_of_the_lowest_empty_state_percent": {"Ce 5d": 55, "Ac 6d": 25, "S 3p": 8, "Ce 4f": 1, "the rest": 10}}, "structure": {"cell": {"a": 7.305, "b": 12.659, "c": 7.005, "beta": 110.35}, "sites": [["Na", "2a", 0, 0, 0], ["Na", "4g", 0, 0.332, 0], ["Ce", "4h", 0, 0.1666, 0.5], ["Ac", "2d", 0, 0.5, 0.5], ["S", "4i", 0.2368, 0, 0.7417], ["S", "8j", 0.2485, 0.1719, 0.2611]], "relaxed_in": "r²SCAN+rVV10", "starting_structure": "a calculated one from the Alexandria database"}, "ground_state": {"method": "r²SCAN+rVV10", "program": "our DFT code", "energy_above_hull_meV_per_atom": 6, "magnetic_order": "antiferromagnetic", "kind_of_order_is_decided_in_this_method": false}, "notes_on_the_results": {"notes": ["Part of Ce 5d lies far down, among the s bands, which pull its lower mark down to −12.7 eV, and can pull its centre too, which comes out at −4.42 eV, so neither is given as a value.", "Part of Ac 6d lies far down, among the s bands, which pull its lower mark down to −12.8 eV, and can pull its centre too, which comes out at −4.82 eV, so neither is given as a value.", "Energies are from the valence-band top, and states are counted down to −12 eV, or −17 for Ce 5d, Ac 6d and S 3p. A shell may have gaps between its marks, so its centre is a mean and needn't be a level. Weight in a distant band can pull a mark far out, and the centre too.", "The remaining notes are on the crystal's structure and ground state.", "The magnetic order is undecided, since the lowest states are too close to rank with confidence.", "The gap depends on the order: in r²SCAN+rVV10 and on the same k-points, another state, with a net moment of 2.0 μB per formula unit, has a gap that is 0.11 eV narrower.", "Beside the open 4f shell of trivalent Ce, the gap in r²SCAN+rVV10 usually opens at the 4f levels, and one of this size was typically a third of HSE06's in our tests."]}, "run_times": {"this_property": ["Our DFT code, r²SCAN+rVV10 single point with density of states (12 atoms, 5×5×5 k-mesh, 9×9×9 k-mesh for the density of states, spin-polarised): 5.0 min on 16 vCPUs (Intel Xeon)."]}}